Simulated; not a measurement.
{"film": "amorphous In–Ga–Zn oxide (In:Ga:Zn = 5:1:3)", "defect": "one added H", "method": "Plane-wave PAW DFT in VASP 6.6.1, with the potentials In_d, Ga_d_GW, Zn, O and H, at 450 eV, in a periodic amorphous cell of about 72 metal atoms, made self-consistent at the one k-point (¼, ¼, ¼). Each run begins with a rough one in PBEsol, which in a charged cell gives a BRMIX warning, as it starts from neutral atoms. Every run is a single point at a structure that r²SCAN relaxed in our DFT code, in a cell that a learned potential had quenched. A defect's structure is a minimum from a search about one site. It needn't be the lowest there, nor its charge the stable one. The cell has one defect for about 100 O, and a uniform background cancels any charge. Its O are matched to the perfect film's by the least movement, which also names any vacant site, and a distance from the defect is from the nearest of that site and its H. r²SCAN and LAK are meta-GGAs, and HSE06 is a screened hybrid. A quadrupole coupling, as NMR sees it, is C_Q = eQV_zz/h, where V_zz is the largest principal value in size of the electric field gradient at the nucleus, with the atoms at rest and no spin. η is that tensor's asymmetry, from 0 to 1, and near 1 the sign of C_Q means little. Q is 2.85783 for ²H, −25.58 for ¹⁷O, 772 for ¹¹⁵In, 107 for ⁷¹Ga and 122 for ⁶⁷Zn, in mb (Pyykkö, Mol. Phys. 116, 1328, 2018), the last good to 8%. The cores are frozen, so their polarisation is left out. The atoms described are any H, any hydroxyl's O, the nearest metal to any H on metal and, where electrons are trapped, the nearby metal or pair of metals whose spheres gain most s electrons in r²SCAN. Beside an H, those must also match the metals that hold the electrons in our DFT code. If that leaves no O or no metal, the most changed one is added, which is that within 4 Å whose 1s level the defect moves most, up or down. In, Ga and Zn count as bonded to O within 2.65, 2.35 and 2.5 Å, and to H within 2.45, 2.2 and 2.25, and H to O within 1.3.", "film's_making": "The film is modelled by 6 cubic, periodic and stoichiometric cells of 168 atoms, with no surface and no hydrogen of their own. A learned potential cooled each from a melt, at 10 K/ps from 1,900 to 700 K, at no pressure. 2 more of this film's cells were dropped for beginning to crystallise. r²SCAN relaxed the cells to zero pressure, though a cube keeps a shear stress of about 1 GPa, and aged them: it put a vacancy (neutral, and +2) or a proton at each O, or a hydride beside each metal atom, relaxed, undid that and relaxed again, and kept any form that was over 0.04 eV lower with no O–O or metal–metal bond. A wider search can still find lower ones. A sputtered or ALD film isn't made so, and its structure may differ.", "known_errors": "Against PySCF's r²SCAN with all electrons in 11 small molecules, the gradients at In, Ga and Zn were on average 10 to 12% too small with the usual potentials, and 2 to 4% with semicore ones, which free the next s and p shells. With either they were about 4% too small at O, and 3% too large at H. In four cells of amorphous InGaZnO₄, semicore potentials raised In's by 10%, Ga's by 9% and Zn's by 4%. No value here is corrected for that. In five defects' cells with the usual potentials, a cutoff of 600 eV or four k-points moved an element's in r²SCAN by under 1% on average. No larger cell was tried, and no second code has repeated a film.", "lab_check": "Against seven measured couplings of Zn, Ga and O in crystalline oxides and hydroxides, r²SCAN's median miss was 20%, which misses our bar of 15%, LAK's 20% and HSE06's 18%. r²SCAN's were 20 to 26% too small at three Ga, 43% at the one Zn, and up to 17% too large at three O. With semicore potentials, which we tried afterwards, its median miss was 18%. We found none at In or H, or in a film.", "series": "Quadrupole couplings: added H atoms in amorphous In–Ga–Zn oxide (In:Ga:Zn = 5:1:3)", "cell": {"name": "cell 6, site 122", "atoms_with_no_defect": "In40 Ga8 Zn24 O96", "side_Å": 12.89, "film's_density_g/cm³": 6.31}, "charge": "+1", "hydrogen_is": "a hydroxyl", "atoms_within_4_Å_of_the_defect_or_described_below,_by_their_numbers_in_this_cell,_xyz_in_Å": "H 168: 0.00 0.00 0.00; O 127: 0.47 0.41 -0.75; O 126: -1.40 -0.47 1.44; Zn 52: -2.12 1.13 0.45; Zn 49: -0.58 -2.18 1.00; Zn 60: 0.49 2.43 -0.16; O 100: -0.14 -2.38 -0.88; In 31: 0.01 -0.79 -2.48; In 32: 2.66 0.02 -0.58; O 122: -2.20 0.96 -1.39; O 132: -0.85 2.30 1.29; O 97: 2.18 1.81 0.66; Zn 59: -0.66 0.98 2.84; O 145: 2.98 -1.06 1.12; O 161: 2.24 -0.97 -2.33; O 99: 1.04 0.10 3.23; Zn 68: -2.00 -2.76 -1.47; O 81: 0.68 -2.88 2.25; O 88: -0.12 3.36 -1.82; In 13: 2.98 0.57 2.34; O 116: -2.08 -1.40 -2.91; O 152: -0.05 1.19 -3.66; O 76: -3.51 -1.55 -0.43; In 23: -3.50 -1.00 1.62", "about_this_form": ["This form is a minimum in r²SCAN, but not in HSE06. Relaxing it in HSE06 in our DFT code led to another structure, with a move of 0.6 Å. All values here, HSE06's included, are at r²SCAN's structure.", "The film doesn't go back once this defect is undone, so its changes include a lasting rearrangement."], "nuclei": [{"nucleus": "²H of atom 168", "is": "a hydroxyl's H", "neighbours_(and_how_many_O_each_metal_has)": "nearest O at 0.977 and 2.06 Å; its O has Zn at 2.10 Å (5 O), In at 2.16 Å (6 O), In at 2.23 Å (5 O)", "C_Q_MHz": {"r²SCAN": 0.261, "LAK": 0.261, "HSE06": 0.263}, "η": {"r²SCAN": 0.02, "LAK": 0.02, "HSE06": 0.02}}, {"nucleus": "¹⁷O of atom 127", "is": "a hydroxyl's O", "neighbours_(and_how_many_O_each_metal_has)": "Zn at 2.10 Å (5 O), In at 2.16 Å (6 O), In at 2.23 Å (5 O); H at 0.977 Å", "from_the_defect_Å": 0.98, "in_the_perfect_film": "Zn at 1.97 Å (4 O), Zn at 2.10 Å (5 O), In at 2.10 Å (6 O), In at 2.15 Å (5 O)", "moved_from_there_Å": 0.23, "in_the_perfect_film_in_r²SCAN": {"C_Q_MHz": 3.6, "η": 0.17}, "C_Q_MHz": {"r²SCAN": -6.02, "LAK": -6.39, "HSE06": -5.99}, "η": {"r²SCAN": 0.29, "LAK": 0.24, "HSE06": 0.3}}, {"nucleus": "¹¹⁵In of atom 23", "is": "the most changed metal within 4 Å", "neighbours": "O at 2.05, 2.13, 2.15, 2.17 and 2.38 Å; nearest metal Zn at 2.79 Å", "from_the_defect_Å": 3.98, "in_the_perfect_film": "O at 2.06, 2.06, 2.11, 2.14 and 2.49 Å; nearest metal Zn at 3.08 Å", "moved_from_there_Å": 0.11, "in_the_perfect_film_in_r²SCAN": {"C_Q_MHz": -148, "η": 0.87}, "C_Q_MHz": {"r²SCAN": -261, "LAK": -258, "HSE06": -275}, "η": {"r²SCAN": 0.71, "LAK": 0.71, "HSE06": 0.72}}], "other_atoms_within_4_Å": {"columns": "the atom (and its neighbours), its distance from the defect in Å, C_Q in MHz in the perfect film in r²SCAN, the same here in r²SCAN, LAK and HSE06, and η here in r²SCAN", "rows": ["O 126 (InZn3) 2.06 0.76 2.60 2.45 2.75 0.39", "Zn 52 (4 O) 2.45 -19.6 -21.9 -22.3 -22.9 0.71", "Zn 49 (4 O) 2.47 25.8 24.9 25.4 25.3 0.35", "Zn 60 (5 O) 2.49 -11.3 -13.4 13.7 13.9 0.99", "O 100 (In2Zn2) 2.54 2.65 2.70 2.58 2.78 0.41", "In 31 (6 O) 2.60 -241 -176 -174 -183 0.60", "In 32 (5 O) 2.72 -178 -211 -208 -224 0.70", "O 122 (In2Zn, was In2Zn2) 2.77 -1.91 4.35 4.06 4.54 0.65", "O 132 (InZn3) 2.78 3.79 -2.05 -1.97 -2.14 0.47", "O 97 (In3Zn) 2.91 4.60 4.16 3.86 4.40 0.78", "Zn 59 (5 O) 3.07 11.1 13.7 14.0 14.1 0.58", "O 145 (In3) 3.35 5.91 5.63 5.16 5.98 0.19", "O 161 (In2Zn2) 3.37 2.18 2.16 -1.92 2.36 0.97", "O 99 (In2GaZn) 3.40 -2.72 2.69 2.60 2.75 0.82", "Zn 68 (5 O) 3.71 16.5 17.3 17.7 17.8 0.88", "O 81 (InGa2Zn) 3.72 1.61 1.14 -1.04 1.25 0.93", "O 88 (In3Zn) 3.83 -1.33 1.14 1.07 1.18 0.55", "In 13 (5 O) 3.83 356 -272 -267 -288 0.98", "O 116 (In3Zn) 3.84 -2.33 -2.69 -2.54 -2.86 0.67", "O 152 (In3Zn) 3.85 2.97 -2.76 -2.55 -2.94 0.48", "O 76 (In3Zn) 3.86 -2.70 -2.76 -2.60 -2.88 0.72"]}, "run_times": ["r²SCAN ground state, with core levels and field gradients, in VASP, 2 runs (168 to 169 atoms): 766 to 884 s each on 16 vCPUs (AMD EPYC).", "LAK ground state, with core levels and field gradients, in VASP (169 atoms): 833 s on 16 vCPUs (AMD EPYC).", "HSE06 ground state, with core levels and field gradients, in VASP (169 atoms): 3,023 s on 16 vCPUs (AMD EPYC)."]}